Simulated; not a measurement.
{"formula": "Ba2SrCaS4", "space_group": "P2/m", "property": "spin–orbit splittings at the band edges", "method": {"name": "r²SCAN with spin–orbit coupling", "program": "dft", "known_error": "In our tests on 11 semiconductors with no atom heavier than tellurium, r²SCAN's split-off energies were typically 5% under the measured ones (in Carrier and Wei, arXiv:cond-mat/0403409), while its gaps are usually too narrow, and its spin splittings have had only one test against measurement (Sakano et al., arXiv:1205.3005)."}, "notes": ["The bands, and so the gap, were made self-consistent with spin–orbit coupling, with no atom moved.", "The crystal has an inversion, which with time reversal keeps every level twofold, so no band's spins are split.", "Coordinates of k are in the reciprocal axes of the conventional cell.", "The remaining notes are on the crystal's structure and ground state.", "The gap in r²SCAN+rVV10 is typically 20 to 30% too narrow, by our tests."], "values": {"r²SCAN_gap_without_the_coupling_eV": 2.53, "r²SCAN_gap_with_the_coupling_eV": 2.5, "valence_top_at": "Γ", "conduction_bottom_at": "zone-boundary point k = (0.5, 0.5, −0.5)", "valence_split_off_energy_eV": 0.12, "valence_spin_splitting_meV": 0, "valence_spin_splitting_coefficient_α_eV_Å": 0, "conduction_spin_splitting_meV": 0, "conduction_spin_splitting_coefficient_α_eV_Å": 0}, "structure": {"cell": {"a": 7.484, "b": 4.322, "c": 7.523, "beta": 109.35}, "sites": [["Ba", "1a", 0, 0, 0], ["Ba", "1e", 0.5, 0.5, 0], ["Sr", "1f", 0, 0.5, 0.5], ["Ca", "1g", 0.5, 0, 0.5], ["S", "2m", 0.2496, 0, 0.7309], ["S", "2n", 0.2631, 0.5, 0.2725]], "relaxed_in": "r²SCAN+rVV10", "starting_structure": "a calculated one from the Alexandria database"}, "ground_state": {"method": "r²SCAN+rVV10", "program": "dft", "energy_above_hull_meV_per_atom": 39, "magnetic_order": "none"}, "notes_on_the_results": {"notes": ["Without the coupling, the valence edge at Γ has three levels within 43 meV. With it, the second pair of levels there lies 33 meV lower than the first, and the third 141 meV lower. That fits one threefold level which the crystal field has split, with a split-off energy of 120 meV, though the levels' orbitals weren't examined.", "Without the coupling, the conduction edge isn't a threefold level that lies clear of the other bands, so it gets no split-off energy."]}, "run_times": {"this_property": ["r²SCAN single point, 2 runs (8 atoms): 6 s (48 k-points) and 17 s (168 k-points) on 4 vCPUs (AMD EPYC).", "r²SCAN single point with band energies, 2 runs (8 atoms, 48 k-points): 8 s (bands at 20 k-points) and 17 s (bands at 108 k-points) on 4 vCPUs (AMD EPYC).", "r²SCAN+SOC single point with band energies (8 atoms, 48 k-points, with a search for the band edges over many further k-points): 11 s on 16 vCPUs (AMD EPYC).", "Together these used 6.1 vCPU-minutes."]}}